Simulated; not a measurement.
{"formula": "LaIr3P2", "space_group": "C2/m", "property": "relaxed structure and formation energy", "method": {"name": "r²SCAN", "program": "our DFT code", "known_error": "On compounds other than oxides and halides in our tests, it missed measured formation enthalpies by 0.06 eV per atom and volumes by 1.6% on average. Its competing phases and elements may have used any of our builds. Put on one zero, their energies agreed within 0.13 meV per atom in nine of ten, but about one magnetic run in fifty ended in another state."}, "notes": ["A learned potential took the relaxation's first steps, and DFT finished it. No distortion of lower symmetry was looked for, except any that an order of spins or orbitals brings, so the crystal may be unstable against one.", "The values with spin–orbit coupling rest on a further run, with no atom moved. All the others leave it out. In our tests on six compounds, our DFT code and VASP differed by 0.01 eV per atom on average in the coupling's effect on the formation energy.", "The hull is built from a list of measured and predicted phases of these elements, in the same method. Most of those were relaxed by a learned potential and then loosely by DFT, which in a few left the potential's cell as it was.", "In our tests the cohesive energies of 22 transition metals missed by 0.4 eV per atom on average, and a compound carries its elements' errors in proportion.", "The states at the Fermi level are averaged over about 0.1 eV.", "A label such as La1 counts that element's sites, in the structure's order.", "The formation energy is relative to double hcp La, fcc Ir and black P (measured enthalpies usually start from red P or else from white P, which lies higher).", "Our list of phases has no other structure of this formula, so none was compared."], "values": {"formation_energy_eV_per_atom": -0.936, "energy_above_hull_meV_per_atom": 38, "cohesive_energy_eV_per_atom": 6.28, "band_gap_eV": 0.0, "states_at_fermi_level_per_eV_per_atom": 0.22, "unenhanced_sommerfeld_coefficient_mJ_per_K2_per_mol_of_atoms": 0.51, "density_g_per_cm3": 13.07, "volume_Å3_per_atom": 16.46, "magnetic_order": "none", "formation_energy_with_spin_orbit_eV_per_atom": -0.911, "band_gap_with_spin_orbit_eV": 0.0, "states_at_fermi_level_with_spin_orbit_per_eV_per_atom": 0.23, "dimensions_of_bonding": 3, "is_polar": false, "nearest_neighbours_Å": {"Ir–P": 2.26, "La–P": 2.99, "La–Ir": 3.07}, "neighbours": {"La1": "10 Ir (2 at 3.07, 4 at 3.20 and 4 at 3.58 Å), 6 P (2 at 3.13 and 4 at 3.14 Å) and 2 La at 3.95 Å [LaP₆ octahedron, angles 78 to 102°]", "La2": "6 P (2 at 2.99, 2 at 3.05 and 2 at 3.13 Å), 11 Ir at 3.08 to 3.79 Å and 2 La at 3.95 Å [LaP₆ trigonal prism]", "Ir1": "4 P (2 at 2.39 and 2 at 2.58 Å), 4 Ir at 2.85 Å and 4 La at 3.25 Å", "Ir2": "4 P (2 at 2.42 and 2 at 2.51 Å), 5 Ir (1 at 2.76, 2 at 2.85 and 2 at 2.86 Å) and 3 La (1 at 3.07, 1 at 3.14 and 1 at 3.46 Å)", "Ir3": "4 P (1 at 2.26, 1 at 2.48 and 2 at 2.59 Å), 5 Ir (3 at 2.76 and 2 at 2.78 Å) and 3 La (2 at 3.08 and 1 at 3.46 Å) [IrP₄ tetrahedron, uneven bonds, angles 99 to 121°]", "Ir4": "4 P (2 at 2.35 and 2 at 2.65 Å, the nearest two 117° apart), 3 Ir (1 at 2.84 and 2 at 3.07 Å) and 4 La (2 at 3.12 and 2 at 3.58 Å) [IrP₄ tetrahedron, uneven bonds, angles 97 to 117°]", "Ir5": "4 P (1 at 2.31, 2 at 2.47 and 1 at 2.80 Å), 5 Ir (2 at 2.78, 1 at 2.84 and 2 at 2.86 Å) and 3 La (2 at 3.20 and 1 at 3.26 Å)", "P1": "6 Ir at 2.35 to 2.65 Å and 3 La at 3.13 Å", "P2": "7 Ir at 2.26 to 2.59 Å and 2 La at 3.05 Å", "P3": "5 Ir at 2.35 to 2.80 Å and 4 La (2 at 2.99 and 2 at 3.14 Å)"}, "lowest_mixture_of_other_formulas": [{"formula": "La4Ir8P7", "space_group": "P2_1/m", "share_of_atoms": 0.633, "formation_energy_eV_per_atom": -1.154, "structure_is_by_analogy": true}, {"formula": "LaIr5P2", "space_group": "Immm", "share_of_atoms": 0.267, "formation_energy_eV_per_atom": -0.735, "structure_is_from": "Alexandria"}, {"formula": "Ir2P", "space_group": "Fm-3m", "share_of_atoms": 0.1, "formation_energy_eV_per_atom": -0.475, "structure_is_from": "the Materials Project"}], "energy_above_that_mixture_meV_per_atom": 38}, "structure": {"cell": {"a": 16.052, "b": 3.949, "c": 9.805, "beta": 107.58}, "sites": [["La", "2a", 0, 0, 0], ["La", "4i", 0.1514, 0, 0.692], ["Ir", "2d", 0, 0.5, 0.5], ["Ir", "4i", 0.0475, 0, 0.3276], ["Ir", "4i", 0.2271, 0, 0.3972], ["Ir", "4i", 0.3263, 0, 0.0526], ["Ir", "4i", 0.364, 0, 0.7878], ["P", "4i", 0.2033, 0, 0.1356], ["P", "4i", 0.3641, 0, 0.5518], ["P", "4i", 0.4645, 0, 0.2256]], "relaxed_in": "r²SCAN", "before_relaxation": {"source": "a calculated one from the Alexandria database", "space_group": "C2/m", "cell": {"a": 16.149, "b": 3.97, "c": 9.839, "beta": 107.87}, "sites": [["La", "2a", 0, 0, 0], ["La", "4i", 0.1521, 0, 0.6932], ["Ir", "2d", 0, 0.5, 0.5], ["Ir", "4i", 0.0468, 0, 0.328], ["Ir", "4i", 0.2268, 0, 0.3962], ["Ir", "4i", 0.3253, 0, 0.0496], ["Ir", "4i", 0.3658, 0, 0.7877], ["P", "4i", 0.2019, 0, 0.1333], ["P", "4i", 0.3645, 0, 0.5503], ["P", "4i", 0.4639, 0, 0.2244]]}}, "notes_on_the_results": {"notes": ["Through its 6 P, La1 shares edges with 4 La and 10 Ir, and corners with 8 La (La–P–La 138 to 150°) and 12 Ir. Through its 6 P, La2 shares faces with 2 La, edges with 1 La and 11 Ir, and corners with 4 La (La–P–La 138 to 150°) and 14 Ir. Through its 4 P, each Ir shares edges with 3 to 5 La and 3 to 7 Ir, and corners with 3 to 6 La and 6 to 13 Ir (Ir–P–Ir 97 to 144°).", "The relaxed crystal is itself among the listed phases, one from Alexandria.", "No lower state came from starting with parallel spins.", "Its electrons could fill whole bands, but these overlap the next by at least 0.88 eV."]}, "run_times": {"relaxation_and_ground_state": ["The learned potential PET-MAD, first guess at the structure, which DFT may not use (18 atoms): 12 s on 4 vCPUs (AMD EPYC).", "Our DFT code, r²SCAN single point (18 atoms, 36 k-points, spin-polarised): 34 s on 4 vCPUs (AMD EPYC).", "Our DFT code, r²SCAN single point, 4 runs (18 atoms): from 9 s (120 k-points, light settings) to 20 s (375 k-points) on 16 vCPUs (AMD EPYC), summing to 59 s.", "Our DFT code, r²SCAN relaxation (18 atoms, 144 k-points, 8 steps): 27 s on 16 vCPUs (AMD EPYC).", "Our DFT code, r²SCAN single point with band energies (18 atoms, 180 k-points, bands at 277 k-points): 36 s on 16 vCPUs (AMD EPYC).", "Our DFT code, r²SCAN single point with density of states (18 atoms, 60 k-points, 480-point k-mesh for the density of states): 17 s on 16 vCPUs (AMD EPYC).", "Our DFT code, r²SCAN+SOC single point with density of states (18 atoms, 60 k-points, 480-point k-mesh for the density of states): 62 s on 16 vCPUs (AMD EPYC).", "Together these used 57 vCPU-minutes."]}}